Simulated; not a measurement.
{"formula": "C6H12N6O10Zn", "space_group": "P-1", "property": "infrared spectrum", "method": {"name": "r²SCAN+rVV10, from the harmonic vibrations at Γ and the Born charges, with the response to a field in r²SCAN", "program": "dft", "known_error": "In our tests of r²SCAN on 200 measured infrared and Raman lines of 41 crystals, half of the frequencies were within 1.6% and nine in ten within 7%, soft ones worst, but no intensity was compared with a measurement."}, "notes": ["By symmetry, the optical modes are 51Ag, seen in Raman spectra alone; and 51Au, seen in infrared spectra alone.", "Only a few kinds of bond are examined in naming a mode's motion, so it may also stretch others.", "The lines are at their harmonic, transverse frequencies. Stability away from Γ wasn't calculated. Intensities are areas, averaged over directions and for a mole of the formula as it's written. A relative one has the largest as 100, and is null where symmetry forbids the line. Only the main shares of the kinetic energy are given.", "Harmonic stretches of bonds to H lie several per cent above the real ones.", "The remaining notes are on the crystal's structure and ground state.", "The gap in r²SCAN+rVV10 is typically 20 to 30% too narrow, by our tests."], "values": {"infrared_active_lines": 51, "strongest_line_cm-1": 3386, "its_intensity_km_per_mol": 3236, "total_intensity_km_per_mol": 16204, "highest_polar_longitudinal_frequency_cm-1": 3649, "lines": [{"frequency_cm-1": 76, "symmetry": "Au", "relative_intensity": 0, "raman_active": false, "kinetic_energy": "O 44%, Zn 33%"}, {"frequency_cm-1": 89, "symmetry": "Ag", "relative_intensity": null, "raman_active": true, "kinetic_energy": "O 66%, C 16%"}, {"frequency_cm-1": 96, "symmetry": "Ag", "relative_intensity": null, "raman_active": true, "kinetic_energy": "O 83%", "motion": "shifts NO₃ groups"}, {"frequency_cm-1": 97, "symmetry": "Ag", "relative_intensity": null, "raman_active": true, "kinetic_energy": "O 63%, N 27%"}, {"frequency_cm-1": 99, "symmetry": "Ag", "relative_intensity": null, "raman_active": true, "kinetic_energy": "O 63%, N 25%"}, {"frequency_cm-1": 100, "symmetry": "Au", "relative_intensity": 1, "raman_active": false, "kinetic_energy": "O 52%, Zn 30%"}, {"frequency_cm-1": 107, "symmetry": "Au", "relative_intensity": 2, "raman_active": false, "kinetic_energy": "O 68%"}, {"frequency_cm-1": 109, "symmetry": "Au", "relative_intensity": 2, "raman_active": false, "kinetic_energy": "O 54%, Zn 30%"}, {"frequency_cm-1": 117, "symmetry": "Au", "relative_intensity": 2, "raman_active": false, "kinetic_energy": "O 67%"}, {"frequency_cm-1": 121, "symmetry": "Ag", "relative_intensity": null, "raman_active": true, "kinetic_energy": "O 81%, N 15%"}, {"frequency_cm-1": 132, "symmetry": "Ag", "relative_intensity": null, "raman_active": true, "kinetic_energy": "O 71%, N 21%"}, {"frequency_cm-1": 135, "symmetry": "Au", "relative_intensity": 0, "raman_active": false, "kinetic_energy": "O 33%, C 30%, N 18%"}, {"frequency_cm-1": 147, "symmetry": "Au", "relative_intensity": 0, "raman_active": false, "kinetic_energy": "O 81%", "motion": "turns NO₃ groups"}, {"frequency_cm-1": 153, "symmetry": "Ag", "relative_intensity": null, "raman_active": true, "kinetic_energy": "N 41%, O 34%, C 20%", "motion": "turns C₆H₄N₄ groups"}, {"frequency_cm-1": 166, "symmetry": "Au", "relative_intensity": 1, "raman_active": false, "kinetic_energy": "O 77%", "motion": "shifts H₂O groups"}, {"frequency_cm-1": 170, "symmetry": "Ag", "relative_intensity": null, "raman_active": true, "kinetic_energy": "O 80%", "motion": "turns NO₃ groups"}, {"frequency_cm-1": 173, "symmetry": "Au", "relative_intensity": 0, "raman_active": false, "kinetic_energy": "O 65%, N 15%"}, {"frequency_cm-1": 179, "symmetry": "Ag", "relative_intensity": null, "raman_active": true, "kinetic_energy": "O 45%, C 35%"}, {"frequency_cm-1": 186, "symmetry": "Au", "relative_intensity": 0, "raman_active": false, "kinetic_energy": "O 71%", "motion": "shifts H₂O groups"}, {"frequency_cm-1": 188, "symmetry": "Ag", "relative_intensity": null, "raman_active": true, "kinetic_energy": "O 89%", "motion": "turns NO₃ groups"}, {"frequency_cm-1": 193, "symmetry": "Ag", "relative_intensity": null, "raman_active": true, "kinetic_energy": "O 78%", "motion": "shifts H₂O groups"}, {"frequency_cm-1": 203, "symmetry": "Au", "relative_intensity": 0, "raman_active": false, "kinetic_energy": "O 80%", "motion": "shifts H₂O groups"}, {"frequency_cm-1": 212, "symmetry": "Ag", "relative_intensity": null, "raman_active": true, "kinetic_energy": "O 73%", "motion": "shifts H₂O groups"}, {"frequency_cm-1": 225, "symmetry": "Au", "relative_intensity": 2, "raman_active": false, "kinetic_energy": "C 42%, N 39%", "motion": "bends C₆H₄N₄ groups"}, {"frequency_cm-1": 231, "symmetry": "Ag", "relative_intensity": null, "raman_active": true, "kinetic_energy": "O 64%", "motion": "shifts H₂O groups"}, {"frequency_cm-1": 236, "symmetry": "Au", "relative_intensity": 1, "raman_active": false, "kinetic_energy": "O 78%", "motion": "shifts H₂O groups"}, {"frequency_cm-1": 255, "symmetry": "Au", "relative_intensity": 1, "raman_active": false, "kinetic_energy": "Zn 33%, N 27%, C 27%"}, {"frequency_cm-1": 276, "symmetry": "Au", "relative_intensity": 2, "raman_active": false, "kinetic_energy": "Zn 30%, N 28%, C 26%"}, {"frequency_cm-1": 284, "symmetry": "Ag", "relative_intensity": null, "raman_active": true, "kinetic_energy": "O 88%", "motion": "shifts H₂O groups"}, {"frequency_cm-1": 319, "symmetry": "Au", "relative_intensity": 0, "raman_active": false, "kinetic_energy": "O 71%", "motion": "shifts H₂O groups"}, {"frequency_cm-1": 323, "symmetry": "Ag", "relative_intensity": null, "raman_active": true, "kinetic_energy": "O 89%", "motion": "shifts H₂O groups"}, {"frequency_cm-1": 331, "symmetry": "Au", "relative_intensity": 1, "raman_active": false, "kinetic_energy": "O 73%", "motion": "shifts H₂O groups"}, {"frequency_cm-1": 382, "symmetry": "Au", "relative_intensity": 0, "raman_active": false, "kinetic_energy": "C 49%, N 35%", "motion": "bends C₆H₄N₄ groups"}, {"frequency_cm-1": 387, "symmetry": "Ag", "relative_intensity": null, "raman_active": true, "kinetic_energy": "C 58%, H 21%, N 21%", "motion": "bends C₆H₄N₄ groups"}, {"frequency_cm-1": 454, "symmetry": "Ag", "relative_intensity": null, "raman_active": true, "kinetic_energy": "N 63%, C 35%", "motion": "bends C₆H₄N₄ groups"}, {"frequency_cm-1": 482, "symmetry": "Au", "relative_intensity": 11, "raman_active": false, "kinetic_energy": "H 75%, C 19%", "motion": "turns H₂O groups"}, {"frequency_cm-1": 506, "symmetry": "Ag", "relative_intensity": null, "raman_active": true, "kinetic_energy": "H 87%", "motion": "turns H₂O groups"}, {"frequency_cm-1": 514, "symmetry": "Au", "relative_intensity": 6, "raman_active": false, "kinetic_energy": "H 54%, C 41%", "motion": "bends C₆H₄N₄ groups"}, {"frequency_cm-1": 529, "symmetry": "Au", "relative_intensity": 12, "raman_active": false, "kinetic_energy": "H 88%", "motion": "turns H₂O groups"}, {"frequency_cm-1": 532, "symmetry": "Ag", "relative_intensity": null, "raman_active": true, "kinetic_energy": "H 64%, N 18%", "motion": "turns H₂O groups"}, {"frequency_cm-1": 540, "symmetry": "Ag", "relative_intensity": null, "raman_active": true, "kinetic_energy": "H 36%, N 35%, C 28%", "motion": "bends C₆H₄N₄ groups"}, {"frequency_cm-1": 587, "symmetry": "Ag", "relative_intensity": null, "raman_active": true, "kinetic_energy": "H 39%, N 29%, C 28%"}, {"frequency_cm-1": 603, "symmetry": "Ag", "relative_intensity": null, "raman_active": true, "kinetic_energy": "H 57%, C 22%, N 18%", "motion": "turns H₂O groups"}, {"frequency_cm-1": 621, "symmetry": "Au", "relative_intensity": 22, "raman_active": false, "kinetic_energy": "H 92%", "motion": "turns H₂O groups"}, {"frequency_cm-1": 673, "symmetry": "Au", "relative_intensity": 8, "raman_active": false, "kinetic_energy": "H 74%, O 16%", "motion": "turns H₂O groups"}, {"frequency_cm-1": 680, "symmetry": "Ag", "relative_intensity": null, "raman_active": true, "kinetic_energy": "H 82%, O 16%", "motion": "turns H₂O groups"}, {"frequency_cm-1": 699, "symmetry": "Au", "relative_intensity": 1, "raman_active": false, "kinetic_energy": "C 63%, N 26%", "motion": "bends C₆H₄N₄ groups"}, {"frequency_cm-1": 708, "symmetry": "Ag", "relative_intensity": null, "raman_active": true, "kinetic_energy": "O 72%, H 22%", "motion": "bends NO₃ groups"}, {"frequency_cm-1": 710, "symmetry": "Au", "relative_intensity": 0, "raman_active": false, "kinetic_energy": "N 45%, C 40%", "motion": "bends C₆H₄N₄ groups"}, {"frequency_cm-1": 724, "symmetry": "Au", "relative_intensity": 1, "raman_active": false, "kinetic_energy": "O 82%", "motion": "bends NO₃ groups"}, {"frequency_cm-1": 725, "symmetry": "Au", "relative_intensity": 5, "raman_active": false, "kinetic_energy": "O 66%, H 28%", "motion": "bends NO₃ groups"}, {"frequency_cm-1": 736, "symmetry": "Ag", "relative_intensity": null, "raman_active": true, "kinetic_energy": "O 74%, H 22%", "motion": "bends NO₃ groups"}, {"frequency_cm-1": 761, "symmetry": "Ag", "relative_intensity": null, "raman_active": true, "kinetic_energy": "H 80%, O 15%", "motion": "turns H₂O groups"}, {"frequency_cm-1": 767, "symmetry": "Au", "relative_intensity": 7, "raman_active": false, "kinetic_energy": "H 80%", "motion": "turns H₂O groups"}, {"frequency_cm-1": 800, "symmetry": "Ag", "relative_intensity": null, "raman_active": true, "kinetic_energy": "H 72%, O 18%", "motion": "turns H₂O groups"}, {"frequency_cm-1": 809, "symmetry": "Au", "relative_intensity": 10, "raman_active": false, "kinetic_energy": "H 64%, N 20%, O 16%", "motion": "turns H₂O groups"}, {"frequency_cm-1": 820, "symmetry": "Ag", "relative_intensity": null, "raman_active": true, "kinetic_energy": "C 45%, N 38%", "motion": "bends C₆H₄N₄ groups"}, {"frequency_cm-1": 829, "symmetry": "Ag", "relative_intensity": null, "raman_active": true, "kinetic_energy": "N 55%, C 19%, O 16%", "motion": "bends NO₃ groups"}, {"frequency_cm-1": 832, "symmetry": "Au", "relative_intensity": 3, "raman_active": false, "kinetic_energy": "N 57%, H 23%, O 20%", "motion": "bends NO₃ groups"}, {"frequency_cm-1": 856, "symmetry": "Ag", "relative_intensity": null, "raman_active": true, "kinetic_energy": "C 80%, H 17%", "motion": "stretches C–C symmetrically"}, {"frequency_cm-1": 887, "symmetry": "Au", "relative_intensity": 0, "raman_active": false, "kinetic_energy": "N 75%, C 24%", "motion": "bends C₆H₄N₄ groups"}, {"frequency_cm-1": 927, "symmetry": "Ag", "relative_intensity": null, "raman_active": true, "kinetic_energy": "H 77%, C 21%", "motion": "bends C₆H₄N₄ groups"}, {"frequency_cm-1": 976, "symmetry": "Au", "relative_intensity": 1, "raman_active": false, "kinetic_energy": "H 73%, C 23%", "motion": "bends C₆H₄N₄ groups"}, {"frequency_cm-1": 990, "symmetry": "Ag", "relative_intensity": null, "raman_active": true, "kinetic_energy": "N 47%, C 34%, H 19%", "motion": "bends C₆H₄N₄ groups"}, {"frequency_cm-1": 998, "symmetry": "Au", "relative_intensity": 3, "raman_active": false, "kinetic_energy": "N 55%, H 27%, C 17%"}, {"frequency_cm-1": 1001, "symmetry": "Au", "relative_intensity": 0, "raman_active": false, "kinetic_energy": "H 58%, N 23%, C 19%", "motion": "bends C₆H₄N₄ groups"}, {"frequency_cm-1": 1010, "symmetry": "Ag", "relative_intensity": null, "raman_active": true, "kinetic_energy": "H 71%, C 25%", "motion": "bends C₆H₄N₄ groups"}, {"frequency_cm-1": 1045, "symmetry": "Ag", "relative_intensity": null, "raman_active": true, "kinetic_energy": "N 55%, C 25%, H 19%", "motion": "bends C₆H₄N₄ groups"}, {"frequency_cm-1": 1069, "symmetry": "Au", "relative_intensity": 2, "raman_active": false, "kinetic_energy": "O 96%", "motion": "stretches N–O symmetrically"}, {"frequency_cm-1": 1070, "symmetry": "Ag", "relative_intensity": null, "raman_active": true, "kinetic_energy": "O 96%", "motion": "stretches N–O symmetrically"}, {"frequency_cm-1": 1237, "symmetry": "Au", "relative_intensity": 2, "raman_active": false, "kinetic_energy": "H 50%, C 41%"}, {"frequency_cm-1": 1289, "symmetry": "Au", "relative_intensity": 3, "raman_active": false, "kinetic_energy": "C 84%", "motion": "stretches C–C"}, {"frequency_cm-1": 1311, "symmetry": "Ag", "relative_intensity": null, "raman_active": true, "kinetic_energy": "H 75%, C 18%", "motion": "bends C₆H₄N₄ groups"}, {"frequency_cm-1": 1330, "symmetry": "Au", "relative_intensity": 54, "raman_active": false, "kinetic_energy": "N 59%, O 23%", "motion": "stretches N–O antisymmetrically"}, {"frequency_cm-1": 1342, "symmetry": "Au", "relative_intensity": 11, "raman_active": false, "kinetic_energy": "H 55%, N 30%", "motion": "bends C₆H₄N₄ groups"}, {"frequency_cm-1": 1348, "symmetry": "Ag", "relative_intensity": null, "raman_active": true, "kinetic_energy": "N 65%, O 22%", "motion": "stretches N–O antisymmetrically"}, {"frequency_cm-1": 1355, "symmetry": "Au", "relative_intensity": 0, "raman_active": false, "kinetic_energy": "C 44%, N 40%, H 16%", "motion": "stretches C–N"}, {"frequency_cm-1": 1360, "symmetry": "Ag", "relative_intensity": null, "raman_active": true, "kinetic_energy": "N 51%, H 23%, C 19%"}, {"frequency_cm-1": 1381, "symmetry": "Ag", "relative_intensity": null, "raman_active": true, "kinetic_energy": "C 50%, N 45%"}, {"frequency_cm-1": 1425, "symmetry": "Au", "relative_intensity": 60, "raman_active": false, "kinetic_energy": "N 69%, O 30%", "motion": "stretches N–O antisymmetrically"}, {"frequency_cm-1": 1436, "symmetry": "Ag", "relative_intensity": null, "raman_active": true, "kinetic_energy": "N 61%, O 25%", "motion": "stretches N–O antisymmetrically"}, {"frequency_cm-1": 1476, "symmetry": "Ag", "relative_intensity": null, "raman_active": true, "kinetic_energy": "C 51%, H 30%, N 16%"}, {"frequency_cm-1": 1496, "symmetry": "Au", "relative_intensity": 1, "raman_active": false, "kinetic_energy": "C 57%, H 31%"}, {"frequency_cm-1": 1591, "symmetry": "Au", "relative_intensity": 0, "raman_active": false, "kinetic_energy": "C 61%, N 29%", "motion": "stretches C–N"}, {"frequency_cm-1": 1621, "symmetry": "Ag", "relative_intensity": null, "raman_active": true, "kinetic_energy": "C 81%", "motion": "stretches C–C antisymmetrically"}, {"frequency_cm-1": 1633, "symmetry": "Au", "relative_intensity": 11, "raman_active": false, "kinetic_energy": "H 93%", "motion": "bends H₂O groups"}, {"frequency_cm-1": 1648, "symmetry": "Au", "relative_intensity": 11, "raman_active": false, "kinetic_energy": "H 92%", "motion": "bends H₂O groups"}, {"frequency_cm-1": 1656, "symmetry": "Ag", "relative_intensity": null, "raman_active": true, "kinetic_energy": "H 89%", "motion": "bends H₂O groups"}, {"frequency_cm-1": 1658, "symmetry": "Ag", "relative_intensity": null, "raman_active": true, "kinetic_energy": "C 76%"}, {"frequency_cm-1": 1668, "symmetry": "Ag", "relative_intensity": null, "raman_active": true, "kinetic_energy": "H 87%", "motion": "bends H₂O groups"}, {"frequency_cm-1": 3168, "symmetry": "Ag", "relative_intensity": null, "raman_active": true, "kinetic_energy": "H 92%", "motion": "stretches C–H"}, {"frequency_cm-1": 3168, "symmetry": "Au", "relative_intensity": 1, "raman_active": false, "kinetic_energy": "H 92%", "motion": "stretches C–H"}, {"frequency_cm-1": 3190, "symmetry": "Ag", "relative_intensity": null, "raman_active": true, "kinetic_energy": "H 91%", "motion": "stretches C–H"}, {"frequency_cm-1": 3191, "symmetry": "Au", "relative_intensity": 3, "raman_active": false, "kinetic_energy": "H 91%", "motion": "stretches C–H"}, {"frequency_cm-1": 3382, "symmetry": "Ag", "relative_intensity": null, "raman_active": true, "kinetic_energy": "H 94%", "motion": "stretches O–H"}, {"frequency_cm-1": 3386, "symmetry": "Au", "relative_intensity": 100, "raman_active": false, "kinetic_energy": "H 95%", "motion": "stretches O–H"}, {"frequency_cm-1": 3480, "symmetry": "Au", "relative_intensity": 49, "raman_active": false, "kinetic_energy": "H 95%", "motion": "stretches O–H"}, {"frequency_cm-1": 3487, "symmetry": "Ag", "relative_intensity": null, "raman_active": true, "kinetic_energy": "H 95%", "motion": "stretches O–H"}, {"frequency_cm-1": 3565, "symmetry": "Ag", "relative_intensity": null, "raman_active": true, "kinetic_energy": "H 94%", "motion": "stretches O–H"}, {"frequency_cm-1": 3571, "symmetry": "Au", "relative_intensity": 50, "raman_active": false, "kinetic_energy": "H 93%", "motion": "stretches O–H"}, {"frequency_cm-1": 3627, "symmetry": "Ag", "relative_intensity": null, "raman_active": true, "kinetic_energy": "H 94%", "motion": "stretches O–H"}, {"frequency_cm-1": 3640, "symmetry": "Au", "relative_intensity": 29, "raman_active": false, "kinetic_energy": "H 94%", "motion": "stretches O–H"}]}, "structure": {"cell": {"a": 6.146, "b": 7.479, "c": 7.887, "alpha": 103.77, "beta": 101.89, "gamma": 109.22}, "sites": [["Zn", "1a", 0, 0, 0], ["C", "2i", 0.3542, 0.1209, 0.3652], ["C", "2i", 0.395, 0.7661, 0.3058], ["C", "2i", 0.4908, 0.0924, 0.5153], ["O", "2i", 0.0479, 0.2301, 0.5764], ["O", "2i", 0.1608, 0.8769, 0.809], ["O", "2i", 0.2284, 0.5105, 0.8058], ["O", "2i", 0.2403, 0.5061, 0.5315], ["O", "2i", 0.2494, 0.2973, 0.0436], ["N", "2i", 0.1714, 0.4149, 0.6354], ["N", "2i", 0.2496, 0.9795, 0.2044], ["N", "2i", 0.2719, 0.8014, 0.1707], ["H", "2i", 0.0855, 0.8408, 0.6769], ["H", "2i", 0.1799, 0.7572, 0.8259], ["H", "2i", 0.2134, 0.3605, 0.9514], ["H", "2i", 0.3278, 0.2589, 0.3769], ["H", "2i", 0.3998, 0.6183, 0.2725], ["H", "2i", 0.4198, 0.3205, 0.0686]], "relaxed_in": "r²SCAN+rVV10", "starting_structure": "a measured one from the Crystallography Open Database"}, "ground_state": {"method": "r²SCAN+rVV10", "program": "dft", "energy_above_hull_meV_per_atom": 422, "magnetic_order": "none"}, "notes_on_the_results": {"notes": ["The Born charges, as means over directions and each element's atoms, are 2.45 for Zn, 0.18 for C, −1.13 for O, 0.40 for N and 0.45 for H. A line's dipole needn't follow from the mean Born charges, since their principal values run from −0.27 to 0.51 for C, from −2.10 to −0.43 for O, from −0.64 to 3.01 for N and from 0.07 to 1.24 for H.", "The remaining notes are on the crystal's structure and ground state.", "Its volume ends 6% smaller than in the measured structure from which it began. The calculation leaves out thermal and zero-point expansion."]}, "run_times": {"this_property": ["r²SCAN+rVV10 finite-difference Γ-point phonons with their ground state (35 atoms, 60 k-points): 16 min on 16 vCPUs (Intel Xeon).", "r²SCAN DFPT permittivity and Born charges with their ground state (35 atoms, 60 k-points, further k-points of its own for the field's response): 28 s on 16 vCPUs (AMD EPYC).", "Together these used 4.4 vCPU-hours."]}}